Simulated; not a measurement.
{"formula": "CH3NH3InI3", "space_group": "Pm", "property": "electric field gradients and quadrupole couplings", "method": {"name": "r²SCAN+rVV10", "program": "dft", "known_error": "In our tests on 74 crystals, 83 quadrupole couplings of various elements lay typically 10% from the measured ones, and within 25% four times in five, though small ones can be far off."}, "notes": ["The gradients are for atoms at rest. Vzz is the tensor's principal value of largest size. A coupling is the size of eQVzz/h, for the isotope's tabulated quadrupole moment Q (Stone, IAEA, INDC(NDS)-0833, 2021). A site's number counts its element's sites in the structure's order.", "Spin–orbit coupling is left out, which can move the gradients at and beside In and I. In our tests it moved some heavy elements' by next to nothing, and Bi's in Bi₂Se₃ by over half.", "Our tests had no ²H, and no ¹⁴N in a molecule. Where water or a CH₃, NH₃ or NH₄ group turns, a measured coupling is an average, and can be far smaller."], "caution": "The crystal's structure or ground state is in some doubt; see the notes after the results.", "values": {"sites": {"N": {"Vzz_1e21_V_per_m2": 1.09, "asymmetry": 0.48, "isotope": "14N", "quadrupole_coupling_size_MHz": 0.539, "highest_NQR_line_MHz": 0.469}, "H1": {"Vzz_1e21_V_per_m2": 2.74, "asymmetry": 0.09, "isotope": "2H", "quadrupole_coupling_size_MHz": 0.19, "highest_NQR_line_MHz": 0.146}, "H2": {"Vzz_1e21_V_per_m2": 3.18, "asymmetry": 0.02, "isotope": "2H", "quadrupole_coupling_size_MHz": 0.22, "highest_NQR_line_MHz": 0.166}, "H3": {"Vzz_1e21_V_per_m2": 2.72, "asymmetry": 0.09, "isotope": "2H", "quadrupole_coupling_size_MHz": 0.188, "highest_NQR_line_MHz": 0.145}, "H4": {"Vzz_1e21_V_per_m2": 2.91, "asymmetry": 0.02, "isotope": "2H", "quadrupole_coupling_size_MHz": 0.201, "highest_NQR_line_MHz": 0.152}, "In": {"Vzz_1e21_V_per_m2": 2.57, "asymmetry": 0.0, "isotope": "115In", "quadrupole_coupling_size_MHz": 48.0, "highest_NQR_line_MHz": 7.99}, "C": {"Vzz_1e21_V_per_m2": 4.5, "asymmetry": 0.01}, "I1": {"Vzz_1e21_V_per_m2": 51.1, "asymmetry": 0.06, "Vzz_axis": "along b (towards a neighbouring In)", "isotope": "127I", "quadrupole_coupling_size_MHz": 850, "highest_NQR_line_MHz": 255}, "I2": {"Vzz_1e21_V_per_m2": 53.2, "asymmetry": 0.05, "Vzz_axis": "along a (towards a neighbouring In)", "isotope": "127I", "quadrupole_coupling_size_MHz": 885, "highest_NQR_line_MHz": 265}, "I3": {"Vzz_1e21_V_per_m2": 37.3, "asymmetry": 0.17, "Vzz_axis": "along c (towards a neighbouring In)", "isotope": "127I", "quadrupole_coupling_size_MHz": 621, "highest_NQR_line_MHz": 185}}}, "structure": {"cell": {"a": 6.052, "b": 6.031, "c": 6.218, "beta": 93.27}, "sites": [["N", "1a", 0, 0, 0], ["H", "1a", 0.0771, 0, 0.6747], ["H", "1a", 0.075, 0, 0.1518], ["H", "2c", 0.2672, 0.1482, 0.8516], ["H", "2c", 0.8996, 0.138, 0.987], ["In", "1b", 0.6127, 0.5, 0.4024], ["C", "1a", 0.1657, 0, 0.8318], ["I", "1a", 0.5907, 0, 0.3893], ["I", "1b", 0.1134, 0.5, 0.3786], ["I", "1b", 0.6458, 0.5, 0.8901]], "relaxed_in": "r²SCAN+rVV10", "starting_structure": "a calculated one from the Alexandria database"}, "ground_state": {"method": "r²SCAN+rVV10", "program": "dft", "energy_above_hull_meV_per_atom": 48, "magnetic_order": "none"}, "notes_on_the_results": {"notes": ["By Löwdin's projections, I1's p orbital along the axis of Vzz holds 1.50 electrons, and the two across it 1.93 each on average; I2's p orbital along the axis of Vzz holds 1.50 electrons, and the two across it 1.93 each on average; I3's p orbital along the axis of Vzz holds 1.57 electrons, and the two across it 1.90 each on average. These counts move charge from anions to cations, so they compare only between sites with like neighbours, and to about 0.03 electron. In our tests such counts followed large changes of a gradient, but not always those of about 10%.", "At N, H1, H2, H3, H4, In and C, a coarser mesh of k-points may change the gradient by up to a quarter, or by 0.04 × 10²¹ V/m² where it is small.", "The remaining notes are on the crystal's structure and ground state.", "The crystal's strongest bonds, judged by their lengths, formed layers before its relaxation, and now form a three-dimensional network.", "In our runs, under 1% of the halogen-rich crystals that began from a measured structure were metals without moments. So the real crystal may distort, split its valences or take moments, and have a gap, though HSE06 seldom opened one in such a metal's own structure."]}, "run_times": {"this_property": ["r²SCAN+rVV10 single point with electric field gradients, 2 runs (12 atoms): 18 s (392 k-points) and 32 s (840 k-points) on 16 vCPUs (Intel Xeon).", "r²SCAN+rVV10 single point (12 atoms, 400 k-points): 41 s on 16 vCPUs (Intel Xeon).", "Together these used 24 vCPU-minutes."]}}